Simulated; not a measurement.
{"formula": "Ca2Co7", "space_group": "R-3m", "property": "electric field gradients and quadrupole couplings", "method": {"name": "r²SCAN", "program": "dft", "known_error": "In our tests on 74 crystals, none a known magnet or with a U, 83 quadrupole couplings lay typically 10% from the measured ones, but small ones can be far off, and in four salts with nearly degenerate d orbitals Fe's Mössbauer splittings were mostly 1.6 to 3 times too large."}, "notes": ["The gradients are for atoms at rest. Vzz is the tensor's principal value of largest size. A coupling is the size of eQVzz/h, for the isotope's tabulated quadrupole moment Q (Stone, IAEA, INDC(NDS)-0833, 2021). A site's number counts its element's sites in the structure's order.", "The gradients are those of the magnetic state, whose order, uneven filling of the orbitals or slight distortion can give a site a gradient or an asymmetry that the structure's symmetry forbids. Where it makes a site's atoms differ, the largest is given. An NQR line leaves out the hyperfine field of that order, which would split it.", "The remaining notes are on the crystal's structure and ground state.", "r²SCAN puts the magnetic metals Cr, Fe and Co too low in energy beside many of their compounds, so one that has been made can seem unstable, most of all where that element is among its competing phases.", "r²SCAN can give a metal moments that are too large, or that the real one lacks, and can choose the wrong order."], "caution": "Some of these results are doubtful; see the notes after them.", "structure": {"cell": {"a": 5.093, "c": 35.105}, "sites": [["Ca", "6c", 0, 0, 0.35], ["Ca", "6c", 0, 0, 0.4479], ["Co", "3a", 0, 0, 0], ["Co", "6c", 0, 0, 0.1125], ["Co", "6c", 0, 0, 0.222], ["Co", "9d", 0.5, 0, 0.5], ["Co", "18h", 0.164, 0.836, 0.9418]], "relaxed_in": "r²SCAN", "starting_structure": "a guess, made by putting other elements into another crystal's structure, and relaxing or resizing it with learned potentials"}, "values": {"sites": {"Ca1": {"Vzz_1e21_V_per_m2": 0.32, "asymmetry": 0.0, "isotope": "43Ca", "quadrupole_coupling_size_MHz": 0.313, "highest_NQR_line_MHz": 0.067}, "Ca2": {"Vzz_1e21_V_per_m2": 3.34, "asymmetry": 0.0, "isotope": "43Ca", "quadrupole_coupling_size_MHz": 3.3, "highest_NQR_line_MHz": 0.707}, "Co1": {"Vzz_1e21_V_per_m2": 1.44, "asymmetry": 0.0, "Vzz_axis": "along c", "isotope": "59Co", "quadrupole_coupling_size_MHz": 14.6, "highest_NQR_line_MHz": 3.13}, "Co2": {"Vzz_1e21_V_per_m2": -4.24, "asymmetry": 0.0, "Vzz_axis": "along c", "isotope": "59Co", "quadrupole_coupling_size_MHz": 43.1, "highest_NQR_line_MHz": 9.23}, "Co3": {"Vzz_1e21_V_per_m2": -3.53, "asymmetry": 0.0, "Vzz_axis": "along c", "isotope": "59Co", "quadrupole_coupling_size_MHz": 35.8, "highest_NQR_line_MHz": 7.67}, "Co4": {"Vzz_1e21_V_per_m2": -5.5, "asymmetry": 0.53, "Vzz_axis": "at right angles to c", "isotope": "59Co", "quadrupole_coupling_size_MHz": 55.9, "highest_NQR_line_MHz": 11.6}, "Co5": {"Vzz_1e21_V_per_m2": -3.88, "asymmetry": 0.78, "Vzz_axis": "at right angles to c", "isotope": "59Co", "quadrupole_coupling_size_MHz": 39.4, "highest_NQR_line_MHz": 7.91}}}, "ground_state": {"method": "r²SCAN", "program": "dft", "energy_above_hull_meV_per_atom": 104, "magnetic_order": "ferromagnetic"}, "notes_on_the_results": {"notes": ["By Löwdin's projections, Co2's d orbitals hold 7.74 electrons, and dxy + dx²−y² − (dxz + dyz)/2 − dz² is +0.08, with z along the axis of Vzz; Co4's d orbitals hold 7.74 electrons, and dxy + dx²−y² − (dxz + dyz)/2 − dz² is +0.02, with z along the axis of Vzz; Co5's d orbitals hold 7.77 electrons, and dxy + dx²−y² − (dxz + dyz)/2 − dz² is +0.08, with z along the axis of Vzz. These counts move charge from anions to cations, so they compare only between sites with like neighbours, and to about 0.03 electron. A positive imbalance makes Vzz more positive, but uneven p orbitals, which aren't counted, often outweigh it.", "At Ca1 and Ca2, a coarser mesh of k-points may change the gradient by up to a quarter, or by 0.04 × 10²¹ V/m² where it is small."]}, "run_times": {"this_property": ["r²SCAN single point with electric field gradients, 2 runs (18 atoms, spin-polarised): 80 s (432 k-points) and 2.1 min (784 k-points) on 16 vCPUs (Intel Xeon).", "r²SCAN single point (18 atoms, 432 k-points, spin-polarised): 1.9 min on 16 vCPUs (Intel Xeon).", "Together these used 86 vCPU-minutes."]}}